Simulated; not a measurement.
{"formula": "GdCu4Ag", "space_group": "F-43m", "property": "Bader charges", "method": {"name": "r²SCAN, with Bader's analysis of the density", "program": "our DFT code", "known_error": "In our tests on over 100 crystals, our DFT code's and VASP's mean charges of an element differed by 0.01 e in the median, and by about 0.3 e at most, in perchlorates, where our DFT code's match a calculation with all the electrons."}, "notes": ["A Bader charge is not an oxidation state: in a salt it's usually smaller, and in an alloy it also counts how the atoms share the space.", "Our own script averages the atoms' charges, and gives any maximum of the density on a bond between two like atoms of a non-metal or metalloid to those atoms.", "Electrons between the atoms, as in an electride, count as an atom's unless the density has a maximum there.", "The remaining notes are on the crystal's structure and ground state.", "r²SCAN can choose the wrong magnetic order in a metal."], "caution": "The crystal's structure or ground state is in some doubt; see the notes after the results.", "structure": {"cell": {"a": 7.114}, "sites": [["Gd", "4a", 0, 0, 0], ["Cu", "16e", 0.6237, 0.6237, 0.6237], ["Ag", "4c", 0.25, 0.25, 0.25]], "relaxed_in": "r²SCAN", "starting_structure": "a calculated one from the Open Quantum Materials Database"}, "values": {"mean_charges_e": {"Gd": 1.51, "Cu": -0.28, "Ag": -0.39}, "mean_basin_volumes_Å3": {"Gd": 16.0, "Cu": 13.8, "Ag": 19.0}}, "ground_state": {"method": "r²SCAN", "program": "our DFT code", "energy_above_hull_meV_per_atom": 0, "magnetic_order": "antiferromagnetic", "kind_of_order_is_decided_in_this_method": false}, "notes_on_the_results": {"notes": ["The remaining notes are on the crystal's structure and ground state.", "The magnetic order is undecided, since the lowest states are too close to rank with confidence."]}, "run_times": {"this_property": ["Our DFT code, r²SCAN single point with Bader charges (12 atoms, 512 k-points, spin-polarised): 54 s on 16 vCPUs (AMD EPYC)."]}}